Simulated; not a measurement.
{"formula": "Rb2NbNiS4", "space_group": "Fddd", "property": "magnetic ordering temperature, exchange couplings and magnons", "method": {"name": "r²SCAN+rVV10 fit to collinear orders' energies, with a classical Monte Carlo", "program": "The DFT code and UppASD 6.0.2", "known_error": "On insulators in our tests, it came within a quarter of the measured ordering temperature for 8 of 17, and was mostly too high."}, "notes": ["The couplings are from the energies of collinear orders, with the relaxed crystal held. 11 runs were made, in cells of up to 32 atoms. The k-meshes have 24 to 48 points. The order's distortion, which is averaged out of the structure, is left out of these runs too. It lowers the calculated order, so the model can understate that order's stability and its ordering temperature.", "The Curie–Weiss temperature is much rougher than an ordering temperature, and can have the wrong sign where couplings compete.", "With the same couplings, quantum spins S would have mean-field and Curie–Weiss temperatures (S + 1)/S times as large as these classical ones.", "For Cr, Mn, Fe and Ni, r²SCAN's couplings are about 1.2 to 2.2 times too strong (judging by Alaei et al., arXiv:2504.15764). Classical spins order too low, which partly hides that in the temperature.", "The remaining notes are on the crystal's structure and ground state.", "r²SCAN's large moments can open a gap in a chalcogenide or pnictide of Fe, Co or Ni that is really a metal, as FeSe is, though a real gap may also be over twice as wide.", "r²SCAN+rVV10 can choose the wrong magnetic order, or give one to a crystal that really has none."], "caution": "Some of these results are doubtful; see the notes after them.", "values": {"neel_temperature_K": null}, "structure": {"origin_choice": 2, "cell": {"a": 5.549, "b": 13.234, "c": 23.719}, "sites": [["Rb", "16g", 0.125, 0.125, 0.4475], ["Ni", "8a", 0.125, 0.125, 0.125], ["Nb", "8b", 0.125, 0.125, 0.625], ["S", "32h", 0.1227, 0.2783, 0.3207]], "relaxed_in": "r²SCAN+rVV10", "starting_structure": "a calculated one, made by putting other elements into a structure from the Materials Project or the Crystallography Open Database and relaxing it with the learned potential PET-OMat"}, "ground_state": {"method": "r²SCAN+rVV10", "program": "dft", "energy_above_hull_meV_per_atom": 27, "magnetic_order": "antiferromagnetic"}, "notes_on_the_results": {"notes": ["The fit is too poor for any of the figures below to be given as a value. Such a misfit comes from couplings of more than two spins, from orbitals that are filled differently in different orders, or from longer couplings than could be fitted.", "They are fitted to E = −Σ J e·e over pairs of unit vectors, so a positive J favours parallel spins. There are 4 couplings, out to 8.0 Å, which take in those of longer bonds. Of the couplings, 3 are too small to tell from none, and taken as none. The fit misses the energies by 0.84 meV per spin, where those energies span 3.9 meV per spin. The spins are Ni 1.0 μB, by the orders' net moments.", "The chief couplings in meV, each with the first atom's number of such neighbours and how their spins lie: Ni–Ni −1.31 (2 at 5.55 Å, opposed).", "All of one atom's couplings add up to: Ni +2.62 meV. In such a sum each counts as positive where it favours this order. In the model, parallel spins lie 2.6 meV per spin above this order, with the structure held.", "In the model this order is stable against every small turn, so no spiral, canting or other order lies lower.", "In a classical Monte Carlo (UppASD) it orders at 0.26 K, against 10 K in mean field. Its couplings of over a twentieth of the strongest join the spins only into chains. The Monte Carlo's figure then rests on what little holds the order together, and on the shape of the sample that was simulated, so it isn't given as a value. Whether and where the real crystal orders would also depend on quantum fluctuations and on the anisotropy, which is left out. The Curie–Weiss temperature is −10 K for these classical spins.", "Magnons, by UppASD's linear spin-wave theory without anisotropy: their band is 5.2 meV wide, and long waves travel at 4.4 km/s in the fastest direction. The long waves' speed in the slowest direction couldn't be settled.", "The remaining notes are on the crystal's structure and ground state.", "In its magnetic order, a distortion strains the crystal by up to 0.3% and shifts atoms by up to 0.05 Å, which is averaged out in the structure that is given."]}, "run_times": {"this_property": ["r²SCAN+rVV10 single point, 11 runs (spin-polarised): from 11 s to 2.7 min (both of those: 32 atoms, 24 k-points) on 16 vCPUs, summing to 9.4 min.", "UppASD, classical Heisenberg Monte Carlo temperature scan with the model's ground state and spin waves (4 spins and 4 couplings per cell, supercells of some thousands of spins): 24 s on 16 vCPUs (AMD EPYC).", "Together these used 2.6 vCPU-hours."]}}